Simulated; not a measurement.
{"formula": "Cs2LiVSe4", "space_group": "Fddd", "property": "band gap", "method": {"name": "HSE06, without phonons or spin–orbit coupling, but for the values that name the coupling", "program": "dft", "known_error": "We have no test on such crystals, and in our tests on other compounds of early transition metals HSE06 was usually wider than the measured gap, mostly an edge of absorption, by 0.4 to 1.0 eV."}, "values": {"band_gap_eV": 2.03, "gap_type": "direct", "valence_top_at": "Γ", "conduction_bottom_at": "Γ", "least_direct_gap_eV": 2.03, "band_gap_with_spin_orbit_eV": 2.02}, "structure": {"origin_choice": 2, "cell": {"a": 6.015, "b": 13.894, "c": 24.967}, "sites": [["Cs", "16g", 0.125, 0.125, 0.3014], ["Li", "8a", 0.125, 0.125, 0.125], ["V", "8b", 0.125, 0.125, 0.625], ["Se", "32h", 0.0963, 0.2804, 0.8229]], "relaxed_in": "r²SCAN+rVV10", "starting_structure": "a calculated one from the Alexandria database"}, "ground_state": {"method": "r²SCAN+rVV10", "program": "dft", "energy_above_hull_meV_per_atom": 0, "band_gap_eV": 1.35, "magnetic_order": "none"}, "notes_on_the_results": {"notes": ["The gap with spin–orbit coupling is HSE06's, less the 0.01 eV that the coupling takes from the gap in r²SCAN on this structure."]}, "run_times": {"this_property": ["HSE06 single point with band energies (16 atoms, 40 k-points, bands at 2 k-points): 33 s on 32 vCPUs (Intel Xeon).", "r²SCAN single point, 2 runs (16 atoms): 9 s (20 k-points) and 45 s (80 k-points) on 4 vCPUs (Intel Xeon).", "r²SCAN single point with band energies, 2 runs (16 atoms, 20 k-points): 8 s (bands at 27 k-points) and 17 s (bands at 45 k-points) on 16 vCPUs (Intel Xeon).", "r²SCAN single point with band energies (16 atoms, 20 k-points, bands at 15 k-points): 35 s on 4 vCPUs (Intel Xeon).", "r²SCAN+SOC single point with band energies (16 atoms, 20 k-points, with a search for the band edges over many further k-points): 29 s on 16 vCPUs (Intel Xeon).", "Together these used 38 vCPU-minutes.", "Of these, the runs added for a study of the band edges with spin–orbit coupling (methods run: r²SCAN, r²SCAN+SOC) used 20 vCPU-minutes.", "A calculation may also rest on runs that weren't added for it."]}}